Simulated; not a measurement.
{"formula": "Bi2O3", "space_group": "Pm", "property": "Bader charges", "method": {"name": "r²SCAN, with Bader's analysis of the density", "program": "our DFT code", "known_error": "In our tests on over 100 crystals, our DFT code's and VASP's mean charges of an element differed by 0.01 e in the median, and by about 0.3 e at most, in perchlorates, where our DFT code's match a calculation with all the electrons."}, "notes": ["Sites are numbered by element in the order of the structure's list, and are given only where an element's atoms differ by 0.05 e or more.", "A Bader charge is not an oxidation state: in a salt it's usually smaller, and in an alloy it also counts how the atoms share the space.", "Our own script averages the atoms' charges, and gives any maximum of the density on a bond between two like atoms of a non-metal or metalloid to those atoms.", "The values leave out spin–orbit coupling.", "The remaining notes are on the crystal's structure and ground state.", "With spin–orbit coupling a gap in r²SCAN is usually too narrow, so it needn't be nearer the real one than the gap without."], "structure": {"cell": {"a": 4.281, "b": 3.664, "c": 5.568, "beta": 95.67}, "sites": [["Bi", "1a", 0, 0, 0], ["Bi", "1b", 0.4503, 0.5, 0.4603], ["O", "1a", 0.246, 0, 0.6538], ["O", "1a", 0.4627, 0, 0.1867], ["O", "1b", 1.0091, 0.5, 0.2323]], "relaxed_in": "r²SCAN", "starting_structure": "a calculated one from the Alexandria database"}, "values": {"mean_charges_e": {"Bi": 1.87, "O": -1.24}, "charges_of_unlike_sites_e": {"O1": -1.28, "O2": -1.24, "O3": -1.21}, "mean_basin_volumes_Å3": {"Bi": 21.3, "O": 14.8}}, "ground_state": {"method": "r²SCAN", "program": "our DFT code", "energy_above_hull_meV_per_atom": 111, "magnetic_order": "none"}, "notes_on_the_results": {"notes": ["The remaining notes are on the crystal's structure and ground state.", "The crystal lies 111 meV per atom above another structure of this formula, a measured one (COD 1526458) in space group P2_1/c.", "Without spin–orbit coupling, a wide gap in r²SCAN of an oxide of Bi is typically within about 10% of the measured edge of absorption."]}, "run_times": {"this_property": ["Our DFT code, r²SCAN single point with Bader charges (5 atoms, 420 k-points): 24 s on 4 vCPUs (Intel Xeon)."]}}